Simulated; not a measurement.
{"formula": "La2Ni7", "space_group": "R-3m", "property": "orbital make-up of the electronic states", "method": {"name": "r²SCAN, with Löwdin's projections of the states", "program": "our DFT code", "known_error": "In our tests on 61 crystals, our DFT code and VASP agreed within 0.05 eV on a centre and 1 point on a share nine times in ten, but another choice of orbitals often changes a share by 10 to 60% of itself, and typically moves a centre by 0.1 eV, or by 0.3 for an early metal's d and 0.7 for a metal's p."}, "notes": ["Our DFT code projects the states on free atoms' orbitals, made orthogonal by Löwdin's method, and our own script averages over energy, so counts and shares are approximate.", "A shell's centre is the mean energy of the middle 80% of its filled states, over all its element's atoms, and its marks are the means around their 10% and 90% points. Its count includes its share of the bonds, so a formally empty shell has one too.", "Energies are from the Fermi level, and states are counted down to −12 eV, or −17 for La 5d. A shell may have gaps between its marks, so its centre is a mean and needn't be a level. Weight in a distant band can pull a mark far out, and the centre too.", "Densities of states are of both spins, and are converged to about 5%, except beside narrow peaks and in dips. Those at the Fermi level are averaged over about 0.1 eV, so beside a steep edge they take in its tail.", "The rest of the states lies in shells that aren't named, such as most elements' outer s, or in no orbital, as between the atoms. Most metals' empty p shells aren't projected on, so their neighbours' counts and shares take in part of that weight.", "The d shell of La is wide enough to take in part of the neighbours' states, so its weight in the filled states and at the Fermi level can be too high.", "The f shell of La is empty in the free atom, so its count is mixed in from other states, and its weight in the filled states and at the Fermi level depends much on the projection.", "The remaining notes are on the crystal's structure and ground state.", "r²SCAN can give a metal moments that are too large, or that the real one lacks, and can choose the wrong order."], "values": {"filled_shells": {"La 5d": {"electrons_per_atom": 2.6, "centre_eV": -2.85, "lower_mark_eV": -5.0, "upper_mark_eV": -0.9}, "La 4f": {"electrons_per_atom": 0.3, "centre_eV": -1.87, "lower_mark_eV": -3.4, "upper_mark_eV": -0.6}, "Ni 3d": {"electrons_per_atom": 8.8, "centre_eV": -1.87, "lower_mark_eV": -3.3, "upper_mark_eV": -0.6}}, "states_at_the_fermi_level_per_eV_per_atom": 0.66, "mean_states_per_eV_per_atom_in_ranges_from_the_fermi_level": {"−1.5 to 0 eV": 2.0, "−0.3 to 0 eV": 0.72, "0 to 0.3 eV": 0.72, "0 to 1.5 eV": 0.64}, "shares_at_the_fermi_level_percent": {"Ni 3d": 74, "La 5d": 10, "La 4f": 1, "the rest": 14}, "states_at_the_fermi_level_per_eV_per_atom_of_its_element": {"La 5d": 0.3, "La 4f": 0.041, "Ni 3d": 0.63}}, "structure": {"cell": {"a": 4.991, "c": 36.709}, "sites": [["La", "6c", 0, 0, 0.3539], ["La", "6c", 0, 0, 0.4494], ["Ni", "3a", 0, 0, 0], ["Ni", "6c", 0, 0, 0.1129], ["Ni", "6c", 0, 0, 0.2211], ["Ni", "9d", 0.5, 0, 0.5], ["Ni", "18h", 0.166, 0.834, 0.9413]], "relaxed_in": "r²SCAN", "starting_structure": "a calculated one from the Materials Project"}, "ground_state": {"method": "r²SCAN", "program": "our DFT code", "energy_above_hull_meV_per_atom": 0, "magnetic_order": "ferromagnetic"}, "notes_on_the_results": {"notes": ["Within 1.5 eV of the Fermi level the density of states, per eV and atom and averaged over about 0.1 eV, is highest (3.14) at −1.10 eV. Within 1.5 eV of the Fermi level it is lowest (0.46) at +0.50 eV."]}, "run_times": {"this_property": ["Our DFT code, r²SCAN single point with density of states (18 atoms, 8×8×8 k-mesh, 15×15×15 k-mesh for the density of states, spin-polarised): 5.1 min on 16 vCPUs (AMD EPYC)."]}}